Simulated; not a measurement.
{"fragment": "Rh(acac)(cod)", "formula": "RhC13H19O2", "covered_by": "Al*, 18 in the cell, or 11.4 a nm²", "abbreviations": {"acac": "acetylacetonate, C5H7O2", "cod": "1,5-cyclooctadiene, C8H12"}, "face": "Rh(111)", "about": "Part of a network of reactions for the thermal atomic layer deposition of Rh on itself. The slab was cut from the crystal at rev-vdW-DF2's lattice (a = 3.811 Å), and is 6.6 Å thick, with its lowest 50% of atoms held. In rev-vdW-DF2's tests of this slab with Cl, CO and an adatom, a finer k-mesh than the energies' moved an energy of adsorption by up to 0.01 eV (0.6%), a wider cell (where the site was the same) by 0.04 eV (2.1%), and more held layers by 0.06 eV (3.0%), where the percentages are of those energies' mean size. The clean slab has no moment in rev-vdW-DF2, but r²SCAN+rVV10 has a magnetic state that is 3 meV an atom lower, which isn't used.", "method": "Plane-wave PAW DFT in our DFT code. rev-vdW-DF2 made the structures and vibrations, from starts that learned potentials proposed, and r²SCAN+rVV10, optB88-vdW and RPBE are single points on those structures. optB88-vdW is close kin to rev-vdW-DF2, so their agreement shows little. RPBE has no dispersion, so it binds large fragments too weakly, to the slab and to each other. A star marks what is adsorbed. Energies are electronic, with no zero-point energy unless they say so. PET-MAD ran with D3 dispersion. The slab is Rh100, with its lowest 50 atoms held, in a cell of 1.57 nm² by 27.5 Å, with a dipole correction. Its k-mesh is 2×2 shifted for structures and 3×3 for energies, which are extrapolated from a Gaussian smearing of 0.2 eV. Each energy had a search for lower electronic states. rev-vdW-DF2's also tested for a magnet, and the other methods have spin only where it found one. In a bond or a structure the slab's atoms are marked (s) and the layer's (l), and z is from the slab's highest atom under the layer alone. Atoms count as bonded within 1.22 times the sum of their covalent radii plus 0.1 Å, and hollows of different stacking aren't told apart. Wavenumbers are with the slab held still, so by the reduced mass the stretch of a bond to one of its atoms is too low, by up to about half where that atom is much the lighter. The layer is held still too, so the stretch of a heavy atom's bond to one of its light atoms can be several times too low. The layer serves as the surface. Its atoms stay near their places in the lowest arrangement found in which all touch the slab, and none of the slab's moves by over about 1.8 Å. Each energy is taken against that layer alone. Whatever the equation names is added to the whole layer. Whether such a layer would form, or last at a process's temperature, isn't tested here.", "the_layer_alone_in_rev-vdW-DF2": {"copies_by_their_bonds": {"Al to 3 Rh": 18}, "contacts_of_bonding_length_between_copies": {"Al–Al": 33}}, "known_errors": ["Against 9 binding energies of H, O and small molecules on Ru, Rh and Ir, derived from measurements, the mean absolute error was 0.33 eV (29% of the mean size) in rev-vdW-DF2, 0.49 (43%) in r²SCAN+rVV10, 0.33 (29%) in optB88-vdW and 0.29 (25%) in RPBE. In rev-vdW-DF2, all of them were too strong. RPBE's error is mostly that of NH₃ and two alkanes, which it binds too weakly or not at all. In rev-vdW-DF2, 7 differences between them of over 0.2 eV (0.61 on average) were 25% off, and 100% had the right sign. So rev-vdW-DF2 missed our pass mark (0.2 eV and 25%, with differences under 50% off and 85% right in sign). Trends between faces are barely tested. No measured case had a halogen, a precursor or a large ligand, or was on Mo or a compound.", "In all 26 whole reactions that were checked against tabulated enthalpies (of metal halides, carbonyls and RuO₄), all four methods put the way from the gaseous precursor to the film too far uphill, by a mean 1.6 to 1.9 eV a molecule (47% to 57% of the mean size). Their spread doesn't show this error, and how it's shared among the steps is unknown.", "That check is of clean faces. Among spectators only two values were checked, water's binding among O on Ru and CO's barrier to burning among O on Rh (with 0.44 of a layer, against the measured 0.5), and the mean absolute error was 0.18 eV (20% of the mean size) in rev-vdW-DF2, 0.33 (37%) in r²SCAN+rVV10, 0.18 (21%) in optB88-vdW and 0.27 (30%) in RPBE. These are too few for a pass.", "A lower arrangement may exist. A fragment that is no step's reactant has seldom had such a start.", "Of 161 random states and tops on covered faces, a search twice as long from another seed found one lower by over 0.1 eV for 29 (18%), by 1.12 eV at most, and only a higher one for 25. It found one for 1 of the 2 that had none.", "In 14 random cases with no spin in the narrower cells, VASP's r²SCAN+rVV10 gave the saddles' heights over their two ends within 0.008 eV of this program's on average (1.0% of their mean size), and 0.04 eV at worst."], "search": "The learned potential PET-MAD relaxed 112 starts, and then 96 changes to the lowest. The starts brought the free molecule down onto the layer, and as that could bond its centre to the surface, 72 more were docked. Another learned potential relaxed the lowest again, with more starts. DFT relaxed 5 of the proposed structures.", "reaction": "Rh(acac)(cod)(g) → Rh(acac)(cod)*", "its_energy_eV": {"covered": {"rev-vdW-DF2": -4.15, "r²SCAN+rVV10": -4.54, "optB88-vdW": -4.42, "RPBE": -1.82, "range": "2.72 eV, 73% of their mean size (0.39 eV without RPBE)", "signs": "agree"}, "clean": {"rev-vdW-DF2": -2.69, "r²SCAN+rVV10": -3.38, "optB88-vdW": -2.74, "RPBE": 0.5}}, "rise_from_the_clean_face_eV": {"rev-vdW-DF2": -1.47, "r²SCAN+rVV10": -1.17, "optB88-vdW": -1.68, "RPBE": -2.32, "range": "1.15 eV, 69% of their mean size (0.51 eV without RPBE)", "signs": "agree"}, "in_rev-vdW-DF2": {"bonded": "Rh to 4 Al; O to 1 Al; C to 1 Al; O to 2 Al", "bonded_on_the_clean_face": "Rh to 2 Rh; C to 1 Rh (×3); O to 1 Rh (×2)", "bonds_to_the_slab_Å": {"Rh1–Al(l)": [2.43, 2.55, 2.6, 3.02], "O7–Al(l)": [1.77], "C10–Al(l)": [2.09], "O15–Al(l)": [1.87, 1.99]}, "own_bonds_Å": {"C2–C6": 1.5, "C6–O7": 1.36, "C6–C8": 1.35, "C8–C10": 1.48, "C10–C11": 1.53, "C10–O15": 1.5, "Rh1–C16": 2.3, "Rh1–C18": 2.36, "C16–C18": 1.38, "C18–C20": 1.5, "C20–C23": 1.54, "Rh1–C26": 2.27, "C23–C26": 1.52, "Rh1–C28": 2.24, "C26–C28": 1.4, "C28–C30": 1.51, "C16–C33": 1.51, "C30–C33": 1.54}, "bader_charge_e": -3.59, "bader_charges_e": {"Rh1": -1.05, "C2": 0.03, "C6": 0.52, "O7": -1.37, "C8": -0.06, "C10": -0.16, "C11": 0.02, "O15": -1.39, "C16": -0.09, "C18": -0.08, "C20": 0.04, "C23": 0.05, "C26": -0.09, "C28": -0.1, "C30": 0.04, "C33": 0.05}, "work_function_eV": {"the_layer_alone": 4.57, "with_it": 3.74}, "structure_Å": "Rh1 0.00 0.00 3.60; C2 -1.13 3.94 5.33; H3 -0.37 3.41 5.93; H4 -0.59 4.70 4.73; H5 -1.82 4.45 6.01; C6 -1.84 2.98 4.42; O7 -1.00 2.32 3.58; C8 -3.18 2.78 4.46; H9 -3.70 3.41 5.19; C10 -4.12 1.95 3.67; C11 -5.33 1.60 4.53; H12 -5.02 0.97 5.38; H13 -6.10 1.05 3.96; H14 -5.81 2.51 4.92; O15 -3.60 0.65 3.14; C16 1.12 0.62 5.51; H17 1.40 1.65 5.25; C18 1.88 -0.39 4.96; H19 2.77 -0.11 4.38; C20 1.85 -1.84 5.37; H21 2.49 -2.00 6.26; H22 2.32 -2.43 4.56; C23 0.44 -2.41 5.64; H24 0.46 -3.50 5.44; H25 0.17 -2.29 6.70; C26 -0.68 -1.81 4.79; H27 -1.17 -2.52 4.12; C28 -1.45 -0.70 5.17; H29 -2.46 -0.64 4.75; C30 -1.24 0.15 6.39; H31 -1.77 1.10 6.22; H32 -1.74 -0.32 7.26; C33 0.23 0.44 6.73; H34 0.64 -0.36 7.36; H35 0.28 1.36 7.34; Al(l) -0.57 2.40 1.86; Al(l) 0.44 -1.70 1.92; Al(l) 1.82 0.81 1.93; Al(l) -2.03 0.10 2.07; Al(l) -4.55 2.98 1.89; Al(l) -4.79 0.05 1.83"}, "notes": ["Rh(acac)(cod)* is bound differently on the clean face (Rh to 2 Rh; C to 1 Rh (×3); O to 1 Rh (×2)), so the two faces' values are of unlike states."], "doubts": ["Some of these results are doubtful; see the notes after them."], "notes_on_the_results": {"doubts": ["Rh(acac)(cod)* is 0.21 eV higher in rev-vdW-DF2 in the lowest pose found with no bond past the usual limit."]}, "run_times": ["a search for a fragment's layers with the learned potential PET-MAD (131 atoms): 1,475 s on 16 vCPUs (Intel Xeon).", "anneals by molecular dynamics, and relaxations with a learned potential, and not DFT (118 atoms): 59 s on one shared H100.", "relaxations with a learned potential, and not DFT, 2 runs (118 to 153 atoms): 1 to 36 s each on one shared H100.", "rev-vdW-DF2 relaxation of a slab in our DFT code, 9 runs (118 to 153 atoms): 87 to 2,509 s each on 16 vCPUs (AMD EPYC, Intel Xeon).", "rev-vdW-DF2 single point on a slab in our DFT code, with a search for lower electronic states, 3 runs (118 atoms): 148 to 2,865 s each on 16 vCPUs (Intel Xeon).", "a search for a fragment's poses with the learned potential PET-MAD (153 atoms): 6,097 s on 16 vCPUs (Intel Xeon).", "r²SCAN+rVV10 single point on a slab in our DFT code, with a search for lower electronic states, 2 runs (118 to 153 atoms): 591 to 1,475 s each on 16 vCPUs (Intel Xeon).", "optB88-vdW single point on a slab in our DFT code, with a search for lower electronic states, 2 runs (118 to 153 atoms): 115 to 252 s each on 16 vCPUs (AMD EPYC, Intel Xeon).", "RPBE single point on a slab in our DFT code, with a search for lower electronic states, 2 runs (118 to 153 atoms): 132 to 134 s each on 16 vCPUs (AMD EPYC, Intel Xeon).", "a run of our DFT code that needed more memory (153 atoms): 490 s on 16 vCPUs (AMD EPYC).", "rev-vdW-DF2 single point on a slab in our DFT code, with a search for lower electronic states (153 atoms): 899 s on 32 vCPUs (Intel Xeon).", "rev-vdW-DF2 force constants of an adsorbate by finite differences in our DFT code, 6 runs (153 atoms): 1,172 to 3,443 s each on 16 vCPUs (AMD EPYC, Intel Xeon)."]}